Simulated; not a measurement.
{"formula": "Al2TiO5", "space_group": "Cmc2_1", "property": "relaxed structure and formation energy", "method": {"name": "r²SCAN", "program": "dft", "known_error": "On oxides and halides in our tests, it missed measured formation enthalpies by 0.07 eV per atom and volumes by 1% on average. Its competing phases and elements may have used any of our builds. Put on one zero, their energies agreed within 0.13 meV per atom in nine of ten, but about one magnetic run in fifty ended in another state."}, "notes": ["A learned potential took the relaxation's first steps, and DFT finished it. No distortion of lower symmetry was looked for, except any that an order of spins or orbitals brings, so the crystal may be unstable against one.", "The hull is built from a list of measured and predicted phases of these elements, in the same method. Most of those were relaxed by a learned potential and then loosely by DFT, which in a few left the potential's cell as it was.", "In our tests the cohesive energies of 22 transition metals missed by 0.4 eV per atom on average, and a compound carries its elements' errors in proportion.", "A label such as Al1 counts that element's sites, in the structure's order.", "The formation energy is relative to fcc Al, ω-Ti (lower in r²SCAN than its usual form) and O₂ molecules.", "The relaxed crystal is itself among the listed phases, one from the Materials Project.", "In a wide-gap oxide of Ti, V, Nb, Ta, Mo or W, the gap in r²SCAN is typically 0 to 15% below the measured edge of absorption, by our tests."], "structure": {"cell": {"a": 3.624, "b": 9.445, "c": 9.525}, "sites": [["Al", "4a", 0, 0.1422, 0], ["Al", "4a", 0, 0.1901, 0.3234], ["Ti", "4a", 0, 0.1263, 0.6311], ["O", "4a", 0, 0.0438, 0.449], ["O", "4a", 0, 0.0595, 0.1808], ["O", "4a", 0, 0.2465, 0.8238], ["O", "4a", 0, 0.307, 0.4955], ["O", "4a", 0, 0.3181, 0.1502]], "relaxed_in": "r²SCAN", "before_relaxation": {"source": "a calculated one from the Alexandria database", "space_group": "Cmc2_1", "cell": {"a": 3.652, "b": 9.548, "c": 9.629}, "sites": [["Al", "4a", 0, 0.1419, 0], ["Al", "4a", 0, 0.1895, 0.3236], ["Ti", "4a", 0, 0.1264, 0.6313], ["O", "4a", 0, 0.0438, 0.4494], ["O", "4a", 0, 0.0589, 0.1809], ["O", "4a", 0, 0.2467, 0.8245], ["O", "4a", 0, 0.3066, 0.4955], ["O", "4a", 0, 0.3175, 0.1515]]}}, "values": {"formation_energy_eV_per_atom": -3.281, "energy_above_hull_meV_per_atom": 34, "cohesive_energy_eV_per_atom": 6.54, "band_gap_eV": 3.73, "gap_is_direct": false, "least_direct_gap_eV": 3.81, "density_g_per_cm3": 3.7, "volume_Å3_per_atom": 10.19, "magnetic_order": "none", "dimensions_of_bonding": 3, "is_polar": true, "nearest_neighbours_Å": {"Al–O": 1.82, "Ti–O": 1.82}, "neighbours": {"Al1": "6 O (5 at 1.82 to 1.95 and 1 at 2.19 Å)", "Al2": "6 O at 1.83 to 2.05 Å", "Ti": "6 O (4 at 1.82 to 1.90 and 2 at 2.14 to 2.16 Å)", "O1": "2 Al at 1.82 and 1.83 Å and 1 Ti at 1.90 Å", "O2": "1 Ti at 1.82 Å and 2 Al at 1.84 and 1.89 Å", "O3 and O4": "3 Al at 1.88 to 1.98 Å and 1 Ti at 2.14 to 2.16 Å", "O5": "2 Ti at 1.90 Å and 2 Al at 2.05 and 2.19 Å"}, "shortest_distances_of_other_pairs_Å": {"Al–Ti": 2.83, "Al–Al": 2.94, "Ti–Ti": 3.62}, "lowest_mixture_of_other_formulas": [{"formula": "Al2O3", "space_group": "R-3c", "share_of_atoms": 0.625, "formation_energy_eV_per_atom": -3.308, "structure_is_from": "the Materials Project"}, {"formula": "TiO2", "space_group": "I4_1/amd", "share_of_atoms": 0.375, "formation_energy_eV_per_atom": -3.326, "structure_is_from": "the Materials Project"}], "energy_above_that_mixture_meV_per_atom": 34}, "measured": ["Measured on Al2TiO5 (Cmcm): density 3.73 g/cm³ (theoretical (X-ray) density).", "Measured on Al2TiO5 (phase not stated): density 3.67 g/cm³ (298 K, orthorhombic).", "Measured on Al2TiO5 (Cmcm): density 3.7 g/cm³.", "Measured on Al2TiO5 (Cmcm): formation enthalpy -2625.5 kJ/mol (298 K).", "Measured on Al2TiO5 (Cmcm): formation enthalpy -2607 kJ/mol, or -3.3775 eV/atom (298 K)."], "notes_on_the_results": {"notes": ["Through its 6 O, each Al shares edges with 3 Al and 3 Ti, and corners with 3 Al (Al–O–Al 143 to 155°) and 1 Ti. Through its 6 O, Ti shares edges with 6 Al, and corners with 2 Al and 2 Ti (Ti–O–Ti 146°).", "Another structure of this formula, one from the Materials Project in space group Cmcm, lies 12 meV per atom below the crystal. That structure has a formation energy of −3.293 eV per atom and 10.1 Å³ per atom, and is listed with 16 atoms in its primitive cell. On its own mesh of k-points, that structure's gap is 3.5 eV in r²SCAN. The Materials Project or the COD lists a sample in that space group.", "The TiO₂ in the mixture lies 14 meV per atom below its usual form, which is in space group P4_2/mnm (COD 9001681).", "No moments survive from a start with parallel spins.", "The band gap is indirect, from a point near k = (0.15, 0, 0) to the zone-boundary point k = (0, 1, 0). The least direct gap lies at Γ. Here k is in the reciprocal axes of the conventional cell."]}, "run_times": {"relaxation_and_ground_state": ["The learned potential PET-MAD, first guess at the structure, which DFT may not use (16 atoms): 13 s on 4 vCPUs (AMD EPYC).", "r²SCAN single point, 2 runs (16 atoms): 16 s (240 k-points) and 21 s (80 k-points, spin-polarised) on 4 vCPUs (AMD EPYC).", "r²SCAN relaxation (16 atoms, 80 k-points, 6 steps): 17 s on 4 vCPUs (AMD EPYC).", "r²SCAN single point with band energies (16 atoms, 80 k-points, bands at 85 k-points): 8 s on 16 vCPUs (AMD EPYC).", "r²SCAN single point with band energies (16 atoms, 80 k-points, bands at 15 k-points): 12 s on 4 vCPUs (AMD EPYC).", "Together these used 7.4 vCPU-minutes."]}}